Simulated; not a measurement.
{"formula": "SrBi3O4Cl3", "space_group": "I4mm", "property": "refractive index and optical absorption", "method": {"name": "r²SCAN+rVV10 by independent particles, moved to HSE06's gap, without excitons, local fields, phonons or spin–orbit coupling", "program": "dft", "known_error": "In our tests on 54 crystals with direct gaps over 1.2 eV, it missed the refractive index measured below the gap by 3% on average, while Abbe numbers were about a quarter too high, and absorption near the edge was often only half the measured."}, "notes": ["Local fields would lower the index and the absorption most for light polarised perpendicular to its layers. In our tests on four layered semiconductors, that index less the one within the layers was 0.2 to 0.6 too high, so a large birefringence may be half the real one, and a small one many times too small or of the wrong sign. If p, d or f levels of Bi form a band edge, spin–orbit coupling mixes them, which can brighten a weak or forbidden transition, though not one that parity forbids.", "The onsets share the error of HSE06's gap. In our tests on 56 compounds of Tl, Pb or Bi, HSE06 without spin–orbit coupling missed the measured gap by 0.5 eV on average, and was usually too wide.", "Coordinates of k are in the reciprocal axes of the conventional cell.", "The remaining notes are on the crystal's structure and ground state.", "With spin–orbit coupling a gap in r²SCAN+rVV10 is usually too narrow, so it needn't be nearer the real one than the gap without."], "caution": "Some of these results are doubtful; see the notes after them.", "values": {"refractive_index_at_long_wavelengths": 2.25, "electronic_permittivity": 5.06, "refractive_index_at_589_nm": 2.39, "refractive_index_at_589_nm_by_polarisation": {"across c": 2.39, "along c": 2.37}, "birefringence_at_long_wavelengths": 0.081, "birefringence_at_589_nm": 0.021, "abbe_number": null, "onset_of_direct_absorption_at_1_per_μm_eV": 2.22, "onset_above_band_gap_eV": 0.49, "onset_of_direct_absorption_at_10_per_μm_eV": 4.47, "direct_absorption_at_589_nm_per_μm": 0, "efficiency_of_an_ideal_solar_cell_0.5_μm_thick_by_direct_absorption_percent": 12.1}, "structure": {"cell": {"a": 3.923, "c": 26.856}, "sites": [["Sr", "2a", 0, 0, 0], ["Bi", "2a", 0, 0, 0.2617], ["Bi", "2a", 0, 0, 0.4076], ["Bi", "2a", 0, 0, 0.6693], ["O", "4b", 0, 0.5, 0.2176], ["O", "4b", 0, 0.5, 0.4438], ["Cl", "2a", 0, 0, 0.1251], ["Cl", "2a", 0, 0, 0.5485], ["Cl", "2a", 0, 0, 0.8173]], "relaxed_in": "r²SCAN+rVV10", "starting_structure": "a calculated one from the Materials Project"}, "ground_state": {"method": "r²SCAN+rVV10", "program": "dft", "energy_above_hull_meV_per_atom": 23, "magnetic_order": "none"}, "notes_on_the_results": {"notes": ["Every transition is moved up by 0.67 eV, which makes the least direct gap 2.20 eV, as in HSE06. The band gap in HSE06 is 1.73 eV, and without phonons nothing is absorbed between the two.", "The transition across r²SCAN+rVV10's least direct gap, at a point near k = (0.02, 0, 0.99), is weak: its Kane energy 2|p|²/m is 0.25 eV, as a mean over polarisations (0.16 across c and 0.42 along c). The first transition at that point whose mean Kane energy is 1 eV or more lies 2.41 eV higher.", "The polarisations' onsets lie close together: their spread, from where one reaches 1 per μm to where all do, is 0.03 eV.", "Up to 9 eV, the mean ε₂, smoothed by 0.1 eV, has peaks of 0.43 at 2.4 eV and 8.0 at 6.6 eV.", "The mean index rises by 0.0372 from 656 to 486 nm, for an Abbe number of 37.4, which doesn't count, since the crystal absorbs at or near those wavelengths.", "Sunlight (AM1.5G) offers 21.6 mA/cm² above the band gap of 1.73 eV, of which a film 500 nm thick on a mirror, with no reflection at its front, absorbs 9.3 by direct transitions. With only the radiative loss of a perfect absorber with that gap, a film's efficiency would be 12.1%. With so indirect a gap a real film also absorbs with a phonon's help, as silicon does, and could be far more efficient.", "Spin–orbit coupling, which is left out, narrows the least direct gap by 0.25 eV, and may move the onsets by as much. The absorption at 589 nm could then be much stronger.", "The remaining notes are on the crystal's structure and ground state.", "At its size, the gap in r²SCAN+rVV10 is typically 20 to 40% too narrow, by our tests, and can be under half the real one."]}, "run_times": {"this_property": ["HSE06 single point with band energies (11 atoms, 81 k-points, bands at 6 k-points): 43 s on 16 vCPUs (Intel Xeon).", "r²SCAN+rVV10 single point with independent-particle optics (11 atoms, 243 k-points, 96 bands, k·p interpolation between the k-points): 79 s on 4 vCPUs (Intel Xeon).", "r²SCAN+rVV10 single point with independent-particle optics (11 atoms, 243 k-points, 1 k-point for the optics, 23 empty bands): 49 s on 4 vCPUs (Intel Xeon).", "Together these used 20 vCPU-minutes."]}}